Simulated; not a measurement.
{"formula": "Fr2AcAgCl6", "space_group": "Fm-3m", "property": "refractive index and optical absorption", "method": {"name": "r²SCAN+rVV10 by independent particles, moved to HSE06's gap, without excitons, local fields, phonons or spin–orbit coupling", "program": "dft", "known_error": "In our tests on 54 crystals with direct gaps over 1.2 eV, it missed the refractive index measured below the gap by 3% on average, while Abbe numbers were about a quarter too high, and absorption near the edge was often only half the measured."}, "notes": ["The onsets rest on HSE06's gap, which is too narrow in such halides, and leave out excitons, which lower a real edge and so take back part of that error. In our tests on five, that gap lay from 1.5 eV under the measured edge of absorption to 0.3 above it.", "Coordinates of k are in the reciprocal axes of the conventional cell.", "The remaining notes are on the crystal's structure and ground state.", "Nearly all the compounds of Fr from which the hull is built are copies of like elements' compounds, so a missing competing phase is likelier than usual.", "r²SCAN+rVV10 puts Cu's and Ag's filled d levels too high, so such a compound's gap is typically 1 to 2 eV too narrow, and can close."], "structure": {"cell": {"a": 11.074}, "sites": [["Fr", "8c", 0.25, 0.25, 0.25], ["Ag", "4a", 0, 0, 0], ["Ac", "4b", 0.5, 0.5, 0.5], ["Cl", "24e", 0.2435, 0, 0]], "relaxed_in": "r²SCAN+rVV10", "starting_structure": "a guess, made by putting other elements into another crystal's structure, with its cell estimated from like compounds, by learned potentials and a fit to DFT's volumes"}, "values": {"refractive_index_at_long_wavelengths": 1.73, "electronic_permittivity": 2.99, "refractive_index_at_589_nm": 1.75, "abbe_number": 44, "onset_of_direct_absorption_at_1_per_μm_eV": 5.41, "onset_above_band_gap_eV": 0.72, "onset_of_direct_absorption_at_10_per_μm_eV": 6.09, "direct_absorption_at_589_nm_per_μm": 0, "efficiency_of_an_ideal_solar_cell_0.5_μm_thick_by_direct_absorption_percent": 0.0}, "ground_state": {"method": "r²SCAN+rVV10", "program": "dft", "energy_above_hull_meV_per_atom": 40, "magnetic_order": "none"}, "notes_on_the_results": {"notes": ["Every transition is moved up by 1.02 eV, which makes the least direct gap 5.28 eV, as in HSE06. The band gap in HSE06 is 4.68 eV, and without phonons nothing is absorbed between the two.", "The transition across r²SCAN+rVV10's least direct gap, at a point near k = (0.11, 0, 0), is weak: its Kane energy 2|p|²/m is 0.09 eV, as a mean over polarisations. The first transition at that point whose mean Kane energy is 1 eV or more lies 1.40 eV higher.", "Up to 12 eV, the mean ε₂, smoothed by 0.1 eV, has peaks of 0.69 at 6.1 eV, 2.0 at 7.2 eV, 5.2 at 8.0 eV and 4.8 at 9.2 eV.", "Spin–orbit coupling, which is left out, narrows the band gap by 0.11 eV, but hardly changes the least direct one."]}, "run_times": {"this_property": ["HSE06 single point with band energies (10 atoms, 16 k-points, bands at 3 k-points): 20 s on 16 vCPUs (Intel Xeon).", "r²SCAN+rVV10 single point with independent-particle optics, 2 runs (10 atoms, 4×4×4 k-mesh): 47 s (1 k-point for the optics, 40 empty bands) and 4.2 min (71 empty bands, k·p interpolation between the k-points) on 4 vCPUs (Intel Xeon).", "Together these used 25 vCPU-minutes."]}}